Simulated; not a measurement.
{"series": "CHCH(CH)O*, on the clean faces of conductors", "what_changes": "the face", "about": "These values are gathered from the members' own records, and the series may have further members that aren't given here. A pair of members is compared in the methods that have both. The methods disagree on it if two put it in opposite orders, each by more than any stated margin, and it's otherwise too close to tell if one is within that margin. Signs are counted likewise. A percentage is null where the mean size is within the margin. Agreement between methods doesn't show that they're right.", "quantities": [{"quantity": "the energy of 3 CH4(g) + H2O(g) → CHCH(CH)O* + 5.5 H2(g), in eV", "methods_and_checks": ["Plane-wave PAW DFT. rev-vdW-DF2 made the structures and vibrations, from starts that learned potentials proposed, and r²SCAN+rVV10, optB88-vdW and RPBE are single points on those structures. optB88-vdW is close kin to rev-vdW-DF2, so their agreement shows little, and RPBE has no dispersion, so it binds large fragments too weakly. A star marks what is adsorbed. Each fragment is alone in its cell on a clean face, where a film that grows is crowded and rough. Energies are electronic, with no zero-point energy unless they say so. Against 9 binding energies of H, O and small molecules on Ru, Rh and Ir, derived from measurements, the mean absolute error was 0.33 eV (29% of the mean size) in rev-vdW-DF2, 0.49 (43%) in r²SCAN+rVV10, 0.33 (29%) in optB88-vdW and 0.29 (25%) in RPBE. In rev-vdW-DF2, all of them were too strong. RPBE's error is mostly that of NH₃ and two alkanes, which it binds too weakly or not at all. In rev-vdW-DF2, 7 differences between them of over 0.2 eV (0.61 on average) were 25% off, and 100% had the right sign. So rev-vdW-DF2 missed our pass mark (0.2 eV and 25%, with differences under 50% off and 85% right in sign). Trends between faces are barely tested. No measured case had a halogen, a precursor or a large ligand, or was on Mo or a compound."], "members": [{"member": "Ir(100)", "rev-vdW-DF2": 2.96, "r²SCAN+rVV10": 3.2, "optB88-vdW": 3.0, "RPBE": 4.42}, {"member": "Ir(211)", "rev-vdW-DF2": 2.76, "r²SCAN+rVV10": 2.88, "optB88-vdW": 2.85, "RPBE": 4.47}, {"member": "Rh(100)", "rev-vdW-DF2": 3.61, "r²SCAN+rVV10": 3.81, "optB88-vdW": 3.64, "RPBE": 5.21}], "agreement": {"margin": 0.05, "all methods but RPBE": {"on_each_member's_sign": {"agree": 3, "disagree": 0}, "on_each_pair's_order": {"agree": 3, "disagree": 0}}, "all methods": {"on_each_member's_sign": {"agree": 3, "disagree": 0}, "on_each_pair's_order": {"agree": 2, "disagree": 0, "too_close_to_tell": 1}}, "r²SCAN+rVV10 against rev-vdW-DF2": {"on_each_member's_sign": {"agree": 3, "disagree": 0}, "on_each_pair's_order": {"agree": 3, "disagree": 0}, "mean_difference": 0.187, "mean_absolute_difference_as_percent_of_the_mean_size": 6.0, "mean_absolute_difference_in_changes_between_members_as_percent_of_their_mean_size": 14.1}, "optB88-vdW against rev-vdW-DF2": {"on_each_member's_sign": {"agree": 3, "disagree": 0}, "on_each_pair's_order": {"agree": 3, "disagree": 0}, "mean_difference": 0.0533, "mean_absolute_difference_as_percent_of_the_mean_size": 1.7, "mean_absolute_difference_in_changes_between_members_as_percent_of_their_mean_size": 7.1}, "RPBE against rev-vdW-DF2": {"on_each_member's_sign": {"agree": 3, "disagree": 0}, "on_each_pair's_order": {"agree": 2, "disagree": 0, "too_close_to_tell": 1}, "mean_difference": 1.59, "mean_absolute_difference_as_percent_of_the_mean_size": 51.1, "mean_absolute_difference_in_changes_between_members_as_percent_of_their_mean_size": 29.4}}}]}